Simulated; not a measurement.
{"formula": "Nb2V3Mo6", "space_group": "C2/m", "property": "orbital make-up of the electronic states", "method": {"name": "r²SCAN, with Löwdin's projections of the states", "program": "our DFT code", "known_error": "In our tests on 61 crystals, our DFT code and VASP agreed within 0.05 eV on a centre and 1 point on a share nine times in ten, but another choice of orbitals often changes a share by 10 to 60% of itself, and typically moves a centre by 0.1 eV, or by 0.3 for an early metal's d and 0.7 for a metal's p."}, "notes": ["Our DFT code projects the states on free atoms' orbitals, made orthogonal by Löwdin's method, and our own script averages over energy, so counts and shares are approximate.", "A shell's centre is the mean energy of the middle 80% of its filled states, over all its element's atoms, and its marks are the means around their 10% and 90% points. Its count includes its share of the bonds, so a formally empty shell has one too.", "Energies are from the Fermi level, and states are counted down to −17 eV. A shell may have gaps between its marks, so its centre is a mean and needn't be a level. Weight in a distant band can pull a mark far out, and the centre too.", "Densities of states are of both spins, and are converged to about 5%, except beside narrow peaks and in dips. Those at the Fermi level are averaged over about 0.1 eV, so beside a steep edge they take in its tail.", "The rest of the states lies in shells that aren't named, such as most elements' outer s, or in no orbital, as between the atoms. Most metals' empty p shells aren't projected on, so their neighbours' counts and shares take in part of that weight."], "values": {"filled_shells": {"Nb 4d": {"electrons_per_atom": 4.3, "centre_eV": -2.02, "lower_mark_eV": -3.8, "upper_mark_eV": -0.5}, "V 3d": {"electrons_per_atom": 3.8, "centre_eV": -1.49, "lower_mark_eV": -3.5, "upper_mark_eV": -0.3}, "Mo 4d": {"electrons_per_atom": 5.2, "centre_eV": -2.45, "lower_mark_eV": -4.1, "upper_mark_eV": -0.8}}, "states_at_the_fermi_level_per_eV_per_atom": 0.62, "mean_states_per_eV_per_atom_in_ranges_from_the_fermi_level": {"−1.5 to 0 eV": 1.21, "−0.3 to 0 eV": 0.78, "0 to 0.3 eV": 0.57, "0 to 1.5 eV": 0.69}, "shares_at_the_fermi_level_percent": {"V 3d": 35, "Mo 4d": 31, "Nb 4d": 16, "the rest": 18}, "states_at_the_fermi_level_per_eV_per_atom_of_its_element": {"Nb 4d": 0.54, "V 3d": 0.81, "Mo 4d": 0.36}}, "structure": {"cell": {"a": 28.148, "b": 4.393, "c": 2.738, "beta": 93.75}, "sites": [["Nb", "4i", 0.4533, 0, 0.6349], ["V", "2a", 0, 0, 0], ["V", "4i", 0.1835, 0, 0.453], ["Mo", "4i", 0.0942, 0, 0.7275], ["Mo", "4i", 0.272, 0, 0.1807], ["Mo", "4i", 0.3603, 0, 0.9153]], "relaxed_in": "r²SCAN", "starting_structure": "a calculated one from the Alexandria database"}, "ground_state": {"method": "r²SCAN", "program": "our DFT code", "energy_above_hull_meV_per_atom": 60, "magnetic_order": "none"}, "notes_on_the_results": {"notes": ["Within 1.5 eV of the Fermi level the density of states, per eV and atom and averaged over about 0.1 eV, is highest (1.52) at −0.90 eV. Within 1.5 eV of the Fermi level it is lowest (0.51) at +0.45 eV."]}, "run_times": {"this_property": ["Our DFT code, r²SCAN single point with density of states (11 atoms, 832 k-points, 5,400-point k-mesh for the density of states): 2.0 min on 16 vCPUs (AMD EPYC)."]}}